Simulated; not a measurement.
{"formula": "NaAgP2O6", "space_group": "C2/c", "property": "refractive index and optical absorption", "method": {"name": "r²SCAN by independent particles, moved to HSE06's gap, without excitons, local fields, phonons or spin–orbit coupling", "program": "dft", "known_error": "In our tests on 54 crystals with direct gaps over 1.2 eV, it missed the refractive index measured below the gap by 3% on average, while Abbe numbers were about a quarter too high, and absorption near the edge was often only half the measured."}, "notes": ["The remaining notes are on the crystal's structure and ground state.", "r²SCAN puts Cu's and Ag's filled d levels too high, so such a compound's gap is typically 0.8 to 1.5 eV too narrow, and can close."], "caution": "Some of these results are doubtful; see the notes after them.", "values": {"refractive_index_at_long_wavelengths": 1.65, "electronic_permittivity": 2.72, "refractive_index_at_589_nm": 1.66, "refractive_index_at_589_nm_by_polarisation": {"at 12° from c": 1.65, "along b": 1.67, "at 18° from a": 1.68}, "birefringence_at_long_wavelengths": 0.035, "birefringence_at_589_nm": 0.038, "abbe_number": 66, "onset_of_direct_absorption_at_1_per_μm_eV": 5.49, "onset_above_band_gap_eV": 0.88, "onset_of_direct_absorption_at_10_per_μm_eV": 7.27, "direct_absorption_at_589_nm_per_μm": 0, "efficiency_of_an_ideal_solar_cell_0.5_μm_thick_by_direct_absorption_percent": 0.0}, "structure": {"cell": {"a": 10.378, "b": 10.295, "c": 4.67, "beta": 95.71}, "sites": [["Na", "4e", 0, 0.213, 0.25], ["Ag", "4e", 0, 0.5966, 0.25], ["P", "8f", 0.2162, 0.0876, 0.7778], ["O", "8f", 0.1321, 0.1983, 0.6823], ["O", "8f", 0.1398, 0.3993, 0.204], ["O", "8f", 0.1717, 0.0394, 0.0828]], "relaxed_in": "r²SCAN", "starting_structure": "a calculated one from the Alexandria database"}, "ground_state": {"method": "r²SCAN", "program": "dft", "energy_above_hull_meV_per_atom": 24, "magnetic_order": "none"}, "notes_on_the_results": {"notes": ["Every transition is moved up by 1.40 eV, which makes the least direct gap 4.89 eV, as in HSE06. The band gap in HSE06 is 4.61 eV, and without phonons nothing is absorbed between the two.", "The transition across r²SCAN's least direct gap, at Γ, is forbidden or nearly so: its Kane energy 2|p|²/m is under 0.01 eV. The first transition at that point whose mean Kane energy is 1 eV or more lies 2.66 eV higher.", "Direct absorption that is under 1 per μm, but can still matter in a thick piece, begins at the least direct gap of 4.89 eV.", "Some polarisation reaches 1 per μm at 5.33 eV, and at 5.94 eV all of them do, a spread of 0.61 eV. The first polarisation lies nearly perpendicular to the bc plane and the last at 11° from c, 84° apart.", "Up to 12 eV, the mean ε₂, smoothed by 0.1 eV, has a peak of 2.4 at 9.6 eV.", "Spin–orbit coupling, which is left out, narrows the band gap by 0.06 eV, and may move the onsets by as much.", "The onsets share the error of HSE06's gap. In our tests on crystals other than halides to which it gave 4 to 6 eV, HSE06 missed 14 measured band gaps by 0.4 eV on average, nearly always too narrow, and 28 edges of absorption by as much, either way."]}, "run_times": {"this_property": ["HSE06 single point with band energies (20 atoms, 30 k-points, bands at 4 k-points): 11 s on 16 vCPUs (AMD EPYC).", "r²SCAN single point with independent-particle optics (20 atoms, 72 k-points, 36-point k-mesh for the optics, 130 bands, k·p interpolation between the k-points): 68 s on 4 vCPUs (Intel Xeon).", "r²SCAN single point with independent-particle optics (20 atoms, 72 k-points, 1 k-point for the optics, 31 empty bands): 33 s on 4 vCPUs (Intel Xeon).", "Together these used 9.7 vCPU-minutes."]}}